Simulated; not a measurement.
{"formula": "CaGaO(BO3)", "space_group": "Ccc2", "property": "orbital make-up of the electronic states", "method": {"name": "r²SCAN, with Löwdin's projections of the states", "program": "our DFT code", "known_error": "In our tests on 61 crystals, our DFT code and VASP agreed within 0.05 eV on a centre and 1 point on a share nine times in ten, but another choice of orbitals often changes a share by 10 to 60% of itself, and typically moves a centre by 0.1 eV, or by 0.3 for an early metal's d and 0.7 for a metal's p."}, "notes": ["Our DFT code projects the states on free atoms' orbitals, made orthogonal by Löwdin's method, and our own script averages over energy, so counts and shares are approximate.", "A shell's centre is the mean energy of the middle 80% of its filled states, over all its element's atoms, and its marks are the means around their 10% and 90% points. Its count includes its share of the bonds, so a formally empty shell has one too.", "What a shell has below the lowest energy that is counted, as in the 2s bands of N, O and F, is left out, so its count can be short.", "Energies are from the valence-band top, and states are counted down to −12 eV, or −17 for Ga 4s. A shell may have gaps between its marks, so its centre is a mean and needn't be a level. Weight in a distant band can pull a mark far out, and the centre too.", "The shares of the highest filled and the lowest empty state are means over any states that are degenerate with them. Those within 0.3 eV can differ, since a flatter band nearby can outweigh that state.", "The empty d shell of Ca is projected on for the shares, and not for the counts.", "The d shell of Ca is wide enough to take in part of the neighbours' states, so its weight in the filled states can be too high.", "The remaining notes are on the crystal's structure and ground state.", "The gap in r²SCAN is typically 20 to 30% too narrow, by our tests."], "caution": "Some of these results are doubtful; see the notes after them.", "structure": {"cell": {"a": 8.302, "b": 15.485, "c": 5.846}, "sites": [["Ca", "8d", 0.1421, 0.0909, 0], ["Ga", "8d", 0.0178, 0.2941, 0.2731], ["B", "8d", 0.24, 0.3917, 0.5401], ["O", "8d", 0.0368, 0.2288, 0.0182], ["O", "8d", 0.129, 0.0569, 0.5735], ["O", "8d", 0.1528, 0.3701, 0.7333], ["O", "8d", 0.1971, 0.3641, 0.3229]], "relaxed_in": "r²SCAN", "starting_structure": "a measured one from the Crystallography Open Database"}, "values": {"filled_shells": {"Ga 4s": {"electrons_per_atom": 0.5, "centre_eV": -5.42, "lower_mark_eV": -6.5, "upper_mark_eV": -2.8}, "Ga 4p": {"electrons_per_atom": 0.8, "centre_eV": -3.29, "lower_mark_eV": -6.1, "upper_mark_eV": -1.1}, "B 2p": {"electrons_per_atom": 1.0, "centre_eV": -3.69, "lower_mark_eV": -5.3, "upper_mark_eV": -2.7}, "O 2p": {"electrons_per_atom": 5.0, "centre_eV": -2.03, "lower_mark_eV": -5.2, "upper_mark_eV": -0.3}}, "shares_within_0.3_eV_of_the_valence_band_top_percent": {"O 2p": 95, "Ca 3d": 2, "Ga 4p": 1, "the rest": 2}, "shares_within_0.3_eV_of_the_conduction_band_bottom_percent": {"Ga 4s": 21, "O 2p": 7, "Ca 3d": 3, "Ga 4p": 2, "B 2p": 2, "the rest": 66}, "shares_of_the_highest_filled_state_percent": {"O 2p": 95, "Ca 3d": 2, "the rest": 2}, "shares_of_the_lowest_empty_state_percent": {"Ga 4s": 20, "O 2p": 5, "Ca 3d": 3, "B 2p": 1, "the rest": 71}}, "ground_state": {"method": "r²SCAN", "program": "our DFT code", "energy_above_hull_meV_per_atom": 10, "magnetic_order": "none"}, "notes_on_the_results": {"notes": ["The rest of the states lies in shells that aren't named, such as most elements' outer s, or in no orbital, as between the atoms. At the conduction-band bottom it is so large that the named shells are a poor description. Most metals' empty p shells aren't projected on, so their neighbours' counts and shares take in part of that weight."]}, "run_times": {"this_property": ["Our DFT code, r²SCAN single point with density of states, 2 runs (28 atoms, 80 k-points, 640-point k-mesh for the density of states): 83 s each on 16 vCPUs (AMD EPYC).", "Of these, the runs added for the analysis of the shells (methods run: r²SCAN) used 22 vCPU-minutes.", "Of these, the runs added for the analysis of the band edges (methods run: r²SCAN) used 22 vCPU-minutes.", "A calculation may also rest on runs that weren't added for it."]}}